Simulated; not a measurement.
{"formula": "KCuInCl6", "space_group": "C2", "property": "effective masses", "method": {"name": "r²SCAN+rVV10 without spin–orbit coupling or phonons, as the bare bands' conductivity masses, averaged over each edge's carriers at 300 K", "program": "The DFT code and BoltzTraP2 26.3.1"}, "notes": ["A carrier's mass is the harmonic mean over directions.", "The distance to the next band is the least at one k-point, among the states within 0.1 eV of the edge.", "A density-of-states mass is that of one band with both spins which would hold as many carriers.", "Spin–orbit coupling on its heavy atoms can change the masses markedly.", "The moments are held in their order, which a real crystal may have lost at 300 K. Another order, even of nearly the same energy, can halve or double a heavy mass.", "Values are capped at 50 mₑ. A heavier mass is only rough, and the interpolation's noise can make it far too light.", "Coordinates of k are in the reciprocal axes of the conventional cell.", "The remaining notes are on the crystal's structure and ground state.", "Without a U, the gap in r²SCAN+rVV10 of a compound with moments on an open d shell can be several times too narrow.", "r²SCAN+rVV10 can choose the wrong magnetic order, or give one to a crystal that really has none."], "caution": "Some of these results are doubtful; see the notes after them.", "values": {"electron_mass_mₑ": 9.5, "electron_masses_by_direction_mₑ": {"at 4° from [101]": 7.3, "along b": 8.0, "at 4° from [10−1]": 19}, "electron_density_of_states_mass_mₑ": 5.3, "effective_density_of_conduction_states_at_300_K_per_cm3": 3e+20, "conduction_bottom_at": "zone-boundary point k = (0, 1, 0.5)", "distance_to_the_next_conduction_band_of_its_spin_eV": 2.66, "distance_to_the_conduction_bottom_of_the_other_spin_eV": 2.48, "hole_mass_mₑ": 10, "hole_masses_by_direction_mₑ": {"at 13° from [10−1]": 4.1, "at 13° from [101]": 34, "along b": "over 50"}, "hole_density_of_states_mass_mₑ": 7.3, "effective_density_of_valence_states_at_300_K_per_cm3": 5e+20, "valence_top_at": "zone-boundary point k = (0, 0, 0.5)", "distance_to_the_next_valence_band_of_its_spin_eV": 0.55, "distance_to_the_valence_top_of_the_other_spin_eV": 0.18}, "structure": {"cell": {"a": 6.735, "b": 10.647, "c": 6.743, "beta": 94.92}, "sites": [["K", "2a", 0, 0, 0], ["Cu", "2b", 0, 0.6866, 0.5], ["In", "2b", 0, 0.3421, 0.5], ["Cl", "4c", 0.1242, 0.531, 0.7116], ["Cl", "4c", 0.182, 0.2038, 0.7417], ["Cl", "4c", 0.1812, 0.836, 0.6859]], "relaxed_in": "r²SCAN+rVV10", "starting_structure": "a calculated one from the Alexandria database"}, "ground_state": {"method": "r²SCAN+rVV10", "program": "dft", "energy_above_hull_meV_per_atom": 24, "magnetic_order": "ferromagnetic", "kind_of_order_is_decided_in_this_method": false}, "notes_on_the_results": {"notes": ["Holes, whose edge lies at the zone-boundary point k = (0, 0, 0.5): 4.07 mₑ at 13° from [10−1], 34.5 at 13° from [101] and 72 along b, with a harmonic mean of 10.4. Their density-of-states mass, that of one band with both spins which would hold as many carriers as all their valleys do, is 7.35 mₑ. At the edge's own wavevector, the next band of its spin lies 0.74 eV lower. Among the states within 0.1 eV of the edge, that vertical distance falls to about 0.55 eV. The other spin's edge lies about 0.18 eV lower.", "HSE06 puts the valence top at Γ, so the holes' masses may differ from these.", "The gap of these bands, 1.07 eV, is well under HSE06's, 2.93, but HSE06 can overstate the gaps of such compounds, so either may be the nearer.", "The remaining notes are on the crystal's structure and ground state.", "The magnetic order is undecided, since the lowest states are too close to rank with confidence.", "The gap depends on the order: in r²SCAN+rVV10 and on the same k-points, another state, with opposed spins and no net moment, has a gap that is 0.07 eV wider."], "on_the_method": {"known_error": "We have no test on magnets or on bands as narrow as its electrons' and holes', whose masses depend strongly on the functional, and whose real carriers often hop as small polarons."}}, "run_times": {"this_property": ["r²SCAN+rVV10 single point with band energies, 4 runs (9 atoms, 192 k-points, spin-polarised): from 21 s (bands at 67 k-points) to 79 s (bands at 320 k-points) on 16 vCPUs, summing to 3.5 min.", "BoltzTraP2, band interpolation and Boltzmann transport (9 atoms, 4 bands, 324 irreducible k-points): 4 s on 4 vCPUs (Intel Xeon).", "Together these used 56 vCPU-minutes."]}}